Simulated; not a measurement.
{"formula": "CsYTe3O8", "space_group": "R-3", "property": "formation and cohesive energy", "units": {"formation energy": "eV per atom", "cohesive energy": "eV per atom"}, "notes": ["The measured volume is a single paper's, mostly at room temperature, and other papers' can differ from it by 1 or 2%.", "These energies are for 0 K, without zero-point motion, and without spin–orbit coupling unless their method names it.", "The starting structure is a measured one from the Crystallography Open Database, with 26 atoms in the primitive cell.", "A method without structure_from relaxed the crystal itself. Its time sums all of its runs on this crystal, with any search of magnetic orders. A method with structure_from starts from that ground state, whose runs its time leaves out, and so does one with relaxed_again_from, which then relaxes the crystal by its own method. Runs on elements and free atoms, which many crystals share, are mostly left out too. Machines differ, so like runs' times can differ severalfold. K-points are counted before symmetry."], "calculated": {"the local density approximation": [{"method": "LDA", "program": "our DFT code", "notes": ["Its PAW files were made for PBE, and in tests two programs' LDA formation energies typically differed by 0.01 eV per atom, and by 0.02 in oxides."], "values": {"formation energy": -1.967}, "volume_above_measured_percent": -6.7, "vCPU_hours": 0.16, "longest_run": "Our DFT code, LDA single point (26 atoms, 108 k-points): 11 s on 4 vCPUs (AMD EPYC)"}], "GGAs": [{"method": "BLYP", "program": "our DFT code", "values": {"formation energy": -1.699}, "volume_above_measured_percent": 10.6, "vCPU_hours": 0.12, "longest_run": "Our DFT code, BLYP single point (26 atoms, 25 k-points, spin-polarised): 11 s on 4 vCPUs (AMD EPYC)"}, {"method": "PBE", "program": "VASP 6.6.1", "values": {"formation energy": -1.688}, "volume_above_measured_percent": 4.3}, {"method": "PBE", "program": "our DFT code", "values": {"formation energy": -1.675}, "volume_above_measured_percent": 4.5, "vCPU_hours": 0.18, "longest_run": "Our DFT code, PBE relaxation (26 atoms, 25 k-points, 8 steps): 11 s on 16 vCPUs (AMD EPYC)"}, {"method": "PBEsol", "program": "our DFT code", "values": {"formation energy": -1.744}, "volume_above_measured_percent": -2.1, "vCPU_hours": 0.17, "longest_run": "Our DFT code, PBEsol single point with band energies (26 atoms, 25 k-points, bands at 66 k-points): 12 s on 16 vCPUs (AMD EPYC)"}, {"method": "PBEsol", "program": "VASP 6.6.1", "values": {"formation energy": -1.758}, "volume_above_measured_percent": -2.3}, {"method": "revPBE", "program": "our DFT code", "values": {"formation energy": -1.545}, "volume_above_measured_percent": 8.9, "vCPU_hours": 0.16, "longest_run": "Our DFT code, revPBE relaxation (26 atoms, 25 k-points, 8 steps): 13 s on 16 vCPUs (AMD EPYC)"}, {"method": "RPBE", "program": "our DFT code", "values": {"formation energy": -1.536}, "volume_above_measured_percent": 10.4, "vCPU_hours": 0.11, "longest_run": "Our DFT code, RPBE single point (26 atoms, 81 k-points): 12 s on 4 vCPUs (AMD EPYC)"}], "GGAs with dispersion forces": [{"method": "BEEF-vdW", "program": "VASP 6.6.1", "values": {"formation energy": -1.723}, "volume_above_measured_percent": 5.7}, {"method": "optB86b-vdW", "program": "VASP 6.6.1", "values": {"formation energy": -1.831}, "volume_above_measured_percent": -1.1}, {"method": "PBE+D3", "program": "our DFT code", "values": {"formation energy": -1.741}, "volume_above_measured_percent": -0.1, "vCPU_hours": 0.19, "longest_run": "Our DFT code, PBE+D3 relaxation (26 atoms, 25 k-points, 7 steps): 12 s on 16 vCPUs (Intel Xeon)"}, {"method": "rev-vdW-DF2", "program": "VASP 6.6.1", "values": {"formation energy": -1.816}, "volume_above_measured_percent": -0.5}, {"method": "revPBE+D3", "program": "our DFT code", "values": {"formation energy": -1.669}, "volume_above_measured_percent": -0.3, "vCPU_hours": 0.16, "longest_run": "Our DFT code, revPBE+D3 single point (26 atoms, 25 k-points, spin-polarised): 10 s on 4 vCPUs (AMD EPYC)"}, {"method": "rVV10", "program": "VASP 6.6.1", "values": {"formation energy": -1.842}, "volume_above_measured_percent": 2.5}, {"method": "vdW-DF-cx", "program": "VASP 6.6.1", "values": {"formation energy": -1.783}, "volume_above_measured_percent": -2.4}, {"method": "vdW-DF2", "program": "VASP 6.6.1", "values": {"formation energy": -1.885}, "volume_above_measured_percent": 9.4}, {"method": "vdW-DF3-opt2", "program": "VASP 6.6.1", "values": {"formation energy": -1.848}, "volume_above_measured_percent": -1.4}], "meta-GGAs": [{"method": "LAK", "program": "VASP 6.6.1", "values": {"formation energy": -1.874}, "volume_above_measured_percent": 2.4, "notes_on_the_results": {"notes": ["Its formation energy is from bcc Cs (space group Im-3m), hcp Y (space group P6_3/mmc, ferromagnetic in LAK, unlike the real metal), trigonal Te (space group P3_121) and O₂ molecules."]}}, {"method": "MS2", "program": "VASP 6.6.1", "values": {"formation energy": -1.779}, "volume_above_measured_percent": -1.3, "notes_on_the_results": {"notes": ["Its formation energy is from bcc Cs (space group Im-3m), hcp Y (space group P6_3/mmc, ferromagnetic in MS2, unlike the real metal), trigonal Te (space group P3_121) and O₂ molecules."]}}, {"method": "revTPSS", "program": "VASP 6.6.1", "notes": ["In our tests this functional took one or more elements, which it isn't run on, to energies that seem too low by over 0.1 eV per atom. A compound could do the same."], "values": {"formation energy": -1.72}, "volume_above_measured_percent": -0.5}, {"method": "r²SCAN", "program": "our DFT code", "values": {"formation energy": -1.82, "cohesive energy": 4.46}, "volume_above_measured_percent": -0.2, "vCPU_hours": 0.19, "longest_run": "Our DFT code, r²SCAN single point (26 atoms, 25 k-points, spin-polarised): 13 s on 4 vCPUs (AMD EPYC)", "notes_on_the_results": {"notes": ["Its formation energy is from bcc Cs (space group Im-3m), hcp Y (space group P6_3/mmc, ferromagnetic in r²SCAN, unlike the real metal; the moments lower it by about 40 meV per atom), trigonal Te (space group P3_121) and O₂ molecules."]}}, {"method": "r²SCAN", "program": "VASP 6.6.1", "values": {"formation energy": -1.84, "cohesive energy": 4.46}, "volume_above_measured_percent": -0.5, "notes_on_the_results": {"notes": ["Its formation energy is from bcc Cs (space group Im-3m), hcp Y (space group P6_3/mmc, ferromagnetic in r²SCAN, unlike the real metal; the moments lower it by about 40 meV per atom), trigonal Te (space group P3_121) and O₂ molecules."]}}, {"method": "r²SCAN+D3", "program": "our DFT code", "values": {"formation energy": -1.857}, "volume_above_measured_percent": -2.2, "vCPU_hours": 0.26, "longest_run": "Our DFT code, r²SCAN+D3 single point (26 atoms, 81 k-points): 18 s on 16 vCPUs (Intel Xeon)", "notes_on_the_results": {"notes": ["Its formation energy is from bcc Cs (space group Im-3m), hcp Y (space group P6_3/mmc, ferromagnetic in r²SCAN+D3, unlike the real metal; the moments lower it by about 40 meV per atom), trigonal Te (space group P3_121) and O₂ molecules."]}}, {"method": "r²SCAN+D4", "program": "our DFT code", "values": {"formation energy": -1.859}, "volume_above_measured_percent": -1.8, "vCPU_hours": 0.24, "longest_run": "Our DFT code, r²SCAN+D4 relaxation (26 atoms, 25 k-points, 7 steps): 14 s on 16 vCPUs (AMD EPYC)", "notes_on_the_results": {"notes": ["Its formation energy is from bcc Cs (space group Im-3m), hcp Y (space group P6_3/mmc, ferromagnetic in r²SCAN+D4, unlike the real metal; the moments lower it by about 40 meV per atom), trigonal Te (space group P3_121) and O₂ molecules."]}}, {"method": "r²SCAN+rVV10", "program": "our DFT code", "values": {"formation energy": -1.878, "cohesive energy": 4.6}, "volume_above_measured_percent": -2.8, "vCPU_hours": 0.25, "longest_run": "Our DFT code, r²SCAN+rVV10 relaxation (26 atoms, 25 k-points, 7 steps): 12 s on 16 vCPUs (AMD EPYC)", "notes_on_the_results": {"notes": ["Its formation energy is from bcc Cs (space group Im-3m), hcp Y (space group P6_3/mmc, ferromagnetic in r²SCAN+rVV10, unlike the real metal; the moments lower it by about 40 meV per atom), trigonal Te (space group P3_121) and O₂ molecules."]}}, {"method": "SCAN", "program": "VASP 6.6.1", "values": {"formation energy": -1.852}, "volume_above_measured_percent": -0.9, "notes_on_the_results": {"notes": ["Its formation energy is from bcc Cs (space group Im-3m), hcp Y (space group P6_3/mmc, ferromagnetic in SCAN, unlike the real metal), trigonal Te (space group P3_121) and O₂ molecules."]}}, {"method": "r²SCAN+rVV10, corrected for spin–orbit coupling", "program": "our DFT code", "structure_from": "r²SCAN+rVV10", "spin_orbit_shift_from": {"formation energy": "r²SCAN+rVV10+SOC in our DFT code"}, "values": {"formation energy": -1.865}, "vCPU_hours": 0.049, "longest_run": "Our DFT code, r²SCAN+rVV10+SOC single point with band energies (26 atoms, 16 k-points, bands at 12 k-points): 11 s on 16 vCPUs (AMD EPYC)", "notes_on_the_results": {"notes": ["Its formation energy is from bcc Cs (space group Im-3m), hcp Y (space group P6_3/mmc, ferromagnetic in r²SCAN+rVV10, unlike the real metal; the moments lower it by about 40 meV per atom), trigonal Te (space group P3_121) and O₂ molecules."]}}, {"method": "r²SCAN, corrected for spin–orbit coupling", "program": "our DFT code", "structure_from": "r²SCAN", "spin_orbit_shift_from": {"formation energy": "r²SCAN+SOC in our DFT code"}, "values": {"formation energy": -1.807}, "vCPU_hours": 0.049, "longest_run": "Our DFT code, r²SCAN+SOC single point with band energies (26 atoms, 16 k-points, bands at 12 k-points): 11 s on 16 vCPUs (AMD EPYC)", "notes_on_the_results": {"notes": ["Its formation energy is from bcc Cs (space group Im-3m), hcp Y (space group P6_3/mmc, ferromagnetic in r²SCAN, unlike the real metal; the moments lower it by about 40 meV per atom), trigonal Te (space group P3_121) and O₂ molecules."]}}], "hybrid functionals": [{"method": "B3LYP", "program": "our DFT code", "values": {"formation energy": -1.745}, "volume_above_measured_percent": 5.2, "vCPU_hours": 0.77, "longest_run": "Our DFT code, B3LYP relaxation (26 atoms, 16 k-points, 7 steps): 93 s on 16 vCPUs (AMD EPYC)", "notes_on_the_results": {"notes": ["Its formation energy is from bcc Cs (space group Im-3m), hcp Y (space group P6_3/mmc, antiferromagnetic in the lowest state that our search found in B3LYP, unlike the real metal), trigonal Te (space group P3_121) and O₂ molecules."]}}, {"method": "HSE06", "program": "our DFT code", "values": {"formation energy": -1.682}, "volume_above_measured_percent": -0.1, "vCPU_hours": 0.88, "longest_run": "Our DFT code, HSE06 relaxation (26 atoms, 16 k-points, 7 steps): 2.1 min on 16 vCPUs (Intel Xeon)", "notes_on_the_results": {"notes": ["Its formation energy is from bcc Cs (space group Im-3m), hcp Y (space group P6_3/mmc, ferromagnetic in the lowest state that our search found in HSE06, unlike the real metal; the moments lower it by about 50 meV per atom), trigonal Te (space group P3_121) and O₂ molecules."]}}, {"method": "HSE06", "program": "VASP 6.6.1", "values": {"formation energy": -1.707}, "volume_above_measured_percent": -0.4, "notes_on_the_results": {"notes": ["Its formation energy is from bcc Cs (space group Im-3m), hcp Y (space group P6_3/mmc, ferromagnetic in the lowest state that our search found in HSE06, unlike the real metal; the moments lower it by about 50 meV per atom), trigonal Te (space group P3_121) and O₂ molecules."]}}, {"method": "HSE06+D3", "program": "our DFT code", "values": {"formation energy": -1.762}, "volume_above_measured_percent": -5.0, "vCPU_hours": 0.74, "longest_run": "Our DFT code, HSE06+D3 relaxation (26 atoms, 16 k-points, 8 steps): 61 s on 16 vCPUs (AMD EPYC)", "notes_on_the_results": {"notes": ["Its formation energy is from bcc Cs (space group Im-3m), hcp Y (space group P6_3/mmc, antiferromagnetic in the lowest state that our search found in HSE06+D3, unlike the real metal), trigonal Te (space group P3_121) and O₂ molecules."]}}, {"method": "HSEsol", "program": "our DFT code", "values": {"formation energy": -1.755}, "volume_above_measured_percent": -4.1, "vCPU_hours": 3.2, "longest_run": "Our DFT code, HSEsol relaxation (26 atoms, 16 k-points, 8 steps): 8.2 min on 16 vCPUs (AMD EPYC)", "notes_on_the_results": {"notes": ["Its formation energy is from bcc Cs (space group Im-3m), hcp Y (space group P6_3/mmc, ferromagnetic in the lowest state that our search found in HSEsol, unlike the real metal), trigonal Te (space group P3_121) and O₂ molecules."]}}, {"method": "PBE0", "program": "our DFT code", "values": {"formation energy": -1.695}, "volume_above_measured_percent": -0.3, "vCPU_hours": 0.8, "longest_run": "Our DFT code, PBE0 relaxation (26 atoms, 16 k-points, 7 steps): 88 s on 16 vCPUs (AMD EPYC)", "notes_on_the_results": {"notes": ["Its formation energy is from bcc Cs (space group Im-3m), hcp Y (space group P6_3/mmc, ferromagnetic in the lowest state that our search found in PBE0, unlike the real metal), trigonal Te (space group P3_121) and O₂ molecules."]}}, {"method": "r²SCAN0", "program": "our DFT code", "values": {"formation energy": -1.784}, "volume_above_measured_percent": -2.5, "vCPU_hours": 1.1, "longest_run": "Our DFT code, r²SCAN0 relaxation (26 atoms, 16 k-points, 9 steps): 2.5 min on 16 vCPUs (Intel Xeon)", "notes_on_the_results": {"notes": ["Its formation energy is from bcc Cs (space group Im-3m), hcp Y (space group P6_3/mmc, antiferromagnetic in the lowest state that our search found in r²SCAN0, unlike the real metal), trigonal Te (space group P3_121) and O₂ molecules."]}}, {"method": "r²SCANh", "program": "our DFT code", "values": {"formation energy": -1.806}, "volume_above_measured_percent": -1.1, "vCPU_hours": 0.55, "longest_run": "Our DFT code, r²SCANh relaxation (26 atoms, 16 k-points, 7 steps): 48 s on 16 vCPUs (AMD EPYC)", "notes_on_the_results": {"notes": ["Its formation energy is from bcc Cs (space group Im-3m), hcp Y (space group P6_3/mmc, ferromagnetic in the lowest state that our search found in r²SCANh, unlike the real metal; the moments lower it by about 75 meV per atom), trigonal Te (space group P3_121) and O₂ molecules."]}}, {"method": "HSE06, corrected for spin–orbit coupling", "program": "our DFT code", "structure_from": "HSE06", "spin_orbit_shift_from": {"formation energy": "r²SCAN+SOC in our DFT code"}, "values": {"formation energy": -1.669}, "vCPU_hours": 1.0, "longest_run": "Our DFT code, HSE06+SOC single point with band energies (26 atoms, 16 k-points, bands at 3 k-points): 3.6 min on 16 vCPUs (AMD EPYC)", "notes_on_the_results": {"notes": ["Its formation energy is from bcc Cs (space group Im-3m), hcp Y (space group P6_3/mmc, ferromagnetic in the lowest state that our search found in HSE06, unlike the real metal; the moments lower it by about 50 meV per atom), trigonal Te (space group P3_121) and O₂ molecules."]}}]}, "without_a_value": [{"methods": ["AM05 in VASP"], "why": "Our set-up doesn't run it."}, {"methods": ["optB88-vdW in VASP"], "why": "Our set-up doesn't run it."}, {"methods": ["r²SCAN in ABINIT"]}, {"methods": ["r²SCAN-L in VASP"], "why": "Our set-up doesn't run it."}, {"methods": ["OFR2 in VASP"], "why": "Our set-up doesn't run it."}]}